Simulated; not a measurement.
{"formula": "PbMnInBr5", "space_group": "C2/c", "property": "magnetic ordering temperature, exchange couplings and magnons", "method": {"name": "r²SCAN+U+rVV10 (U = 1.7 eV on Mn) fit to collinear orders' energies, with a classical Monte Carlo", "program": "The DFT code and UppASD 6.0.2", "known_error": "On oxides and fluorides with a U it was mostly too low, and came within a quarter of the measured ordering temperature for 7 of 9 in our first test but only 1 of 11 in a second, where it gave 0.1 to 2 times the measured one, and it was far too high for a ferromagnetic iodide."}, "notes": ["These values belong to the calculated collinear order, which may well not be the real one, and another order would have others.", "The couplings are from the energies of collinear orders, with the relaxed crystal held. 13 runs were made, in cells of up to 32 atoms. The k-meshes have 8 to 27 points.", "The Curie–Weiss temperature is much rougher than an ordering temperature, and can have the wrong sign where couplings compete.", "With the same couplings, quantum spins S would have mean-field and Curie–Weiss temperatures (S + 1)/S times as large as these classical ones.", "With a U the couplings and magnons may still be too strong. Classical spins order too low, which can hide that in the temperature.", "The values leave out spin–orbit coupling.", "The remaining notes are on the crystal's structure and ground state.", "In our tests on five chlorides and bromides, the gap in r²SCAN with a U was up to 1.5 eV too narrow.", "With spin–orbit coupling a gap in r²SCAN+U+rVV10 is usually too narrow, so it needn't be nearer the real one than the gap without.", "r²SCAN+U+rVV10 can choose the wrong magnetic order, or give one to a crystal that really has none."], "caution": "Some of these results are doubtful; see the notes after them.", "structure": {"cell": {"a": 9.375, "b": 12.77, "c": 10.219, "beta": 112.75}, "sites": [["Pb", "4a", 0, 0, 0], ["Mn", "4e", 0, 0.3199, 0.25], ["In", "4e", 0, 0.6464, 0.25], ["Br", "4e", 0, 0.888, 0.25], ["Br", "8f", 0.1377, 0.2094, 0.1321], ["Br", "8f", 0.1733, 0.4286, 0.4574]], "relaxed_in": "r²SCAN+U+rVV10 (U = 1.7 eV on Mn)", "starting_structure": "a calculated one from the Alexandria database"}, "values": {"neel_temperature_K": null}, "ground_state": {"method": "r²SCAN+U+rVV10", "program": "dft", "energy_above_hull_meV_per_atom": 87, "magnetic_order": "antiferromagnetic"}, "notes_on_the_results": {"notes": ["The fit is too poor for any of the figures below to be given as a value. Such a misfit comes from couplings of more than two spins, from orbitals that are filled differently in different orders, or from longer couplings than could be fitted.", "They are fitted to E = −Σ J e·e over pairs of unit vectors, so a positive J favours parallel spins. There are 5 couplings, out to 9.4 Å, which take in those of longer bonds. Of the couplings, 4 are too small to tell from none, and taken as none. The fit misses the energies by 0.41 meV per spin, where those energies span 1.6 meV per spin. The spins are Mn 5.0 μB, by the orders' net moments.", "The chief couplings in meV, each with the first atom's number of such neighbours: Mn–Mn −0.22 (4 at 7.92 Å).", "All of one atom's couplings add up to: Mn −0.89 meV.", "Cooled in UppASD, the model ends in a spiral or canted state, 0.89 meV per spin below this order. In that state the Mn–Mn pairs at 7.92 Å that are parallel in this order have a mean cosine of −1.00.", "In a classical Monte Carlo (UppASD) the cooled state orders at 1.5 K, against 3.4 K in mean field. That state isn't the collinear order that was calculated. In one direction its order has next to no stiffness, since its layers or chains are hardly coupled or since couplings cancel, and a lone layer or chain of such spins never quite orders. So the Monte Carlo's figure is only an estimate: the temperature at which the order spreads across the finite sample that was simulated, or across one of its layers. Whether and where the real crystal orders would depend on its anisotropy and on quantum fluctuations, which are left out. The Curie–Weiss temperature is −3.4 K for these classical spins."]}, "run_times": {"this_property": ["r²SCAN+U+rVV10 single point, 13 runs (spin-polarised): from 13 s (16 atoms, 3×3×3 k-mesh) to 82 s (32 atoms, 12 k-points) on 16 vCPUs (Intel Xeon), summing to 5.7 min.", "UppASD, classical Heisenberg Monte Carlo temperature scan with the model's ground state (2 spins and 4 couplings per cell, supercells of some thousands of spins): 1.8 min on 16 vCPUs (AMD EPYC).", "Together these used 2.0 vCPU-hours."]}}